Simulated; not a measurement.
{"property": "XPS core-level shifts at a defect", "host": "monoclinic HfO₂", "formula": "HfO2", "space_group": "P2_1/c", "defect": "Ca on a site of Hf next to Si on a site of Hf", "symbol": "Ca_Hf–Si_Hf(-2)", "charge": -2, "series": ["Core-level shifts of Ca in monoclinic HfO₂", "Core-level shifts of Si in monoclinic HfO₂", "Core-level shifts of the host's atoms around a guest on a site of Hf next to Si on a site of Hf in monoclinic HfO₂"], "method": "Every value is calculated by DFT, and not measured, in the plane-wave PAW program VASP 6.6.1. The cell has 144 sites, on a lattice from r²SCAN in our DFT code, with one mean-value k-point, a cutoff of 410 eV and the PAW files Ca_sv, Hf_sv_GW, O and Si_GW. The start is the lowest state of this charge in an earlier search of many sites, shapes and spins, in r²SCAN and HSE06. Its relaxation is in the meta-GGA r²SCAN, as a closed shell. That state's bonds, charges and core levels are used to choose at most three atoms, within 5.5 Å of the defect. On that structure, r²SCAN, the screened hybrid HSE06 and the GGA PBEsol give each one's binding energy as the difference of two total energies (ΔSCF), without and with a whole core hole. Its electron leaves the cell, the valence electrons relax, and the atoms and the other core electrons are held. The hole has no spin, and there is no spin–orbit coupling. Such an energy holds a constant of the PAW file, so only its shift is given, from a reference in the same supercell. Our own code aligns each cell with the perfect one by its far atoms' core levels, and takes out the potential of a charged defect's images, as Kumagai and Oba's point charges (Phys. Rev. B 89, 195205) in the crystal's calculated static permittivity. Bader charges are from critic2, with the smooth valence density summed in the whole density's basins, so they can differ from all-electron ones. The warm-ups start from neutral atoms' density, which in a charged cell draws a harmless warning from VASP's mixer (BRMIX).", "definitions": "A positive shift is to a higher binding energy. It's that between two peaks of one sample, with one Fermi level, in the limit of few defects. A defect that moves the Fermi level also moves all the peaks together, which isn't counted. A charged defect's own potential is counted, with no screening by free carriers or by a nearby defect of the other sign. The initial-state part is from the Kohn–Sham core level in the ground state, and the screening part is the rest, which is negative where the electrons screen the hole better than at the reference. The final state is the one that an SCF with a closed shell reached, and there are no satellites, widths or intensities. Few atoms lie beside a dilute defect, so a shift doesn't show that its peak could be seen. A small v is a vacancy.", "lab_check": "This method missed its lab check, whose mark was a mean miss of 25%. On 36 shifts of a host's atom with one or two known bonds changed, r²SCAN's mean miss was 0.63 eV, or 56% of the measured shifts' mean size (59% in HSE06 and 52% in PBEsol). Of the 34 that were measured at 0.3 eV or more, it gave 33 the right sign and 1 almost no shift, but it gave the smaller shift of Si–H in silicon the wrong sign. All are lines of O, C, Si, Ge or As, so no metal's line was checked, and none was measured at a lone defect in a bulk crystal. They are of the same bond at a surface, at an interface or in a film, where its strain, screening and charge differ. Our shift was too large in 13 of the 14 where our defect was charged (mostly O–H), and too small in 15 of the 22 where it was neutral. On 6 shifts between two forms of a guest, mostly in heavily doped or implanted samples, r²SCAN's mean miss was 2.55 eV (89%), with every sign right. Most of that miss is from two shifts in SiO₂ between forms of opposite charge, which it made about 2.5 times too large.", "known_error": "In our tests in r²SCAN, a cell about twice as large moved 35 shifts at 16 charged defects by a mean 0.02 eV (1.5% of their mean size) and at most 0.08, and 12 shifts at 6 neutral ones by a mean 0.04 eV (6%) and at most 0.15, at a deep defect in silicon. A cutoff of 600 eV with harder PAW files for the light elements moved 20 shifts by a mean 0.01 eV (0.7%). Like atoms' core levels in the perfect cells differ by up to 0.04 eV, and mostly by under 0.01, so a shift of under 0.1 eV means little. Searching 61 defects again, with three times the random moves, found a lower state at 7 of their 183 stable charges (4%).", "notes": ["In our tests on a few gas molecules, the frozen core of this PAW file for Si made Si 2p shifts about 10% larger than all-electron ΔSCF's in PySCF with bonds to F or Cl, and about 20% with bonds to O."], "lines": [{"line": "Ca 2p", "atom": "Ca1", "which": "the defect's own Ca", "neighbours_in_r²SCAN": "7 O at 2.18 to 2.42 Å", "Bader_charge_in_r²SCAN_e": 1.57, "against": "the line of Ca_Hf(-2) in the same crystal", "shift_eV": {"r²SCAN": 0.5, "HSE06": 0.53, "PBEsol": 0.46}, "agreement_between_methods": "The three methods agree on the sign. They span 0.07 eV, or 14% of their mean size.", "parts_in_r²SCAN_eV": {"initial_state": 0.5, "screening": 0.0}, "alignment_and_images_included_in_r²SCAN_eV": -0.04, "reference_sites_in_r²SCAN": [{"neighbours": "7 O at 2.20 to 2.40 Å", "Bader_charge_e": 1.56}]}, {"line": "Si 2p", "atom": "Si2", "which": "the defect's own Si", "neighbours_in_r²SCAN": "4 O at 1.62 to 1.72 Å", "Bader_charge_in_r²SCAN_e": 3.16, "against": "the line of Si_Hf(0) in the same crystal", "shift_eV": {"r²SCAN": -0.69, "HSE06": -0.72, "PBEsol": -0.65}, "agreement_between_methods": "The three methods agree on the sign. They span 0.07 eV, or 10% of their mean size.", "parts_in_r²SCAN_eV": {"initial_state": -0.74, "screening": 0.05}, "alignment_and_images_included_in_r²SCAN_eV": -0.41, "reference_sites_in_r²SCAN": [{"neighbours": "4 O at 1.64 to 1.73 Å", "Bader_charge_e": 3.15}]}, {"line": "O 1s", "atom": "O3", "which": "the O whose bonds the defect changes most, or one of several such, which is on or near a site of its own, 1.6 Å from the nearest part of the defect", "neighbours_in_r²SCAN": "1 Si at 1.62 Å, 1 Hf at 2.01 Å and 1 Ca at 2.30 Å", "Bader_charge_in_r²SCAN_e": -1.49, "against": "the line of O on the same kind of site in the perfect crystal", "shift_eV": {"r²SCAN": 0.2, "HSE06": 0.17, "PBEsol": 0.16}, "shift_from_the_mean_line_of_all_its_sites_eV": {"r²SCAN": -0.04, "HSE06": -0.09, "PBEsol": -0.07}, "agreement_between_methods": "The three methods agree on the sign. They span 0.04 eV, or 23% of their mean size.", "parts_in_r²SCAN_eV": {"initial_state": -0.36, "screening": 0.56}, "alignment_and_images_included_in_r²SCAN_eV": -0.47, "reference_sites_in_r²SCAN": [{"share": 0.5, "neighbours": "4 Hf at 2.14 to 2.25 Å", "Bader_charge_e": -1.35, "shift_from_the_mean_eV": 0.24}, {"is_this_atom's": true, "share": 0.5, "neighbours": "3 Hf at 2.04 to 2.14 Å", "Bader_charge_e": -1.29, "shift_from_the_mean_eV": -0.24}]}], "structure_in_r²SCAN": {"shape": "One Ca lies on a 7-fold site of Hf, with 7 O at 2.18 to 2.42 Å. One Si lies 0.55 Å from a 7-fold site of Hf, with 4 O at 1.62 to 1.72 Å. Those two atoms are 3.00 Å apart.", "largest_force_eV_per_Å": 0.03, "triplet_above_the_closed_shell_at_this_structure_and_k_point_eV": 4.69, "nearest_and_most_shifted_atoms": {"columns": "atom, x, y and z (Å from the defect's middle), Bader charge (e), and initial-state shift (eV; Ca 2p, Hf 4f, O 1s and Si 2p) from its own site in the perfect crystal, or for one of the defect's own atoms from its reference", "rows": ["Ca1 -0.932 0.136 -1.167 +1.57 +0.50", "Si2 0.933 -0.136 1.167 +3.16 -0.74", "O3 -0.317 0.863 0.930 -1.49 -0.36", "O4 0.304 -1.509 1.883 -1.49 +0.14", "O5 1.080 -0.777 -0.370 -1.49 -0.25", "O6 1.978 0.818 2.145 -1.51 -0.02", "O7 0.238 1.823 -1.912 -1.29 -1.10", "O8 -1.751 -1.368 -2.626 -1.35 -0.75", "O9 -2.156 -1.423 0.117 -1.34 -0.58", "O10 -2.675 1.401 -0.068 -1.35 -0.80", "O11 -2.204 1.316 -2.853 -1.35 -0.77", "O12 2.720 1.473 -0.287 -1.30 -0.90", "O13 2.752 -1.493 2.851 -1.31 -0.91", "O14 3.426 -1.513 -0.077 -1.30 -1.24", "O15 1.081 -1.568 -3.270 -1.31 -0.20", "Hf16 1.080 -2.371 3.697 +2.64 -0.37", "Hf17 1.908 2.827 -1.609 +2.61 -0.81"]}, "references": {"Ca_Hf(-2)": "One Ca lies on a 7-fold site of Hf, with 7 O at 2.20 to 2.40 Å.", "Si_Hf(0)": "One Si lies 0.52 Å from a 7-fold site of Hf, with 4 O at 1.64 to 1.73 Å."}, "primitive_cell_Å": ["5.1136 0.0000 -0.0068", "0.0000 5.1816 0.0000", "-0.8647 0.0000 5.2237"], "supercell_matrix": [[-1, 2, -1], [1, 2, 1], [2, -1, -1]], "nearest_image_Å": 12.4}, "run_times": ["r²SCAN relaxation in VASP, with core levels and a triplet's single point, 3 runs (144 atoms): 533 to 923 s each on 16 vCPUs (AMD EPYC, Intel Xeon).", "r²SCAN relaxation of the perfect cell in VASP, with core levels and Bader charges (144 atoms): 341 s on 16 vCPUs (AMD EPYC).", "r²SCAN single point in VASP, and its Bader charges in critic2, 4 runs (144 atoms): 196 to 285 s each on 16 vCPUs (AMD EPYC, Intel Xeon).", "r²SCAN single points without a core hole and with each, in VASP, from a semilocal warm-up, 4 runs (144 atoms): 379 to 1,258 s each on 16 vCPUs (AMD EPYC, Intel Xeon).", "HSE06 single point without a core hole, in VASP, from a semilocal warm-up, 4 runs (144 atoms): 1,096 to 3,292 s each on 16 vCPUs (AMD EPYC, Intel Xeon).", "HSE06 single point with a core hole, in VASP, from a semilocal warm-up, 7 runs (144 atoms): 1,126 to 2,249 s each on 16 vCPUs (AMD EPYC, Intel Xeon).", "PBEsol single points without a core hole and with each, in VASP, from a semilocal warm-up, 4 runs (144 atoms): 199 to 650 s each on 16 vCPUs (AMD EPYC, Intel Xeon).", "PBEsol single point without a core hole, in VASP, from a semilocal warm-up (144 atoms): 222 s on 16 vCPUs (AMD EPYC)."]}